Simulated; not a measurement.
{"step": "CH3C(CH)CH2* → CH2C(CH)CH2* + H*", "face": "RhAl(110)", "about": "Part of a network of reactions for the thermal atomic layer deposition of RhAl on itself. The slab was cut from the crystal at rev-vdW-DF2's lattice (a = 2.990 Å), and is 6.4 Å thick, with its lowest 50% of atoms held and Al and Rh outermost. In rev-vdW-DF2 it had the lowest surface energy of 8 endings of 5 low-index faces that aren't polar, each in its smallest cell, at chemical potentials midway between those of the film's equilibria with its two neighbouring solids. In rev-vdW-DF2's tests of this slab with Cl, CO and an adatom, a finer k-mesh than the energies' moved an energy of adsorption by up to 0.04 eV (2.3%), a wider cell (where the site was the same) by 0.009 eV (0.5%), and more held layers by 0.06 eV (3.7%), where the percentages are of those energies' mean size.", "method": "Plane-wave PAW DFT in our DFT code. rev-vdW-DF2 made the structures and vibrations, from starts that learned potentials proposed, and r²SCAN+rVV10, optB88-vdW and RPBE are single points on those structures. optB88-vdW is close kin to rev-vdW-DF2, so their agreement shows little, and RPBE has no dispersion, so it binds large fragments too weakly. A star marks what is adsorbed. Each fragment is alone in its cell on a clean face, where a film that grows is crowded and rough. Energies are electronic, with no zero-point energy unless they say so. The slab is Al32Rh32, with its lowest 32 atoms held, in a cell of 1.01 nm² by 25 Å, with a dipole correction. Its k-mesh is 2×2 shifted for structures and 3×3 for energies, which are extrapolated from a Gaussian smearing of 0.2 eV. Each energy had a search for lower electronic states. rev-vdW-DF2's also tested for a magnet, and the other methods have spin only where it found one. Wavenumbers are with the slab held still, so by the reduced mass the stretch of a bond to one of its atoms is too low, by up to about half where that atom is much the lighter. Reactants and products are each at their lowest found, and apart, from runs that aren't among those timed here. Atoms count as bonded within 1.22 times the sum of their covalent radii plus 0.1 Å, and hollows of different stacking aren't told apart.", "search": "The learned potential PET-MAD began 18 scans and 40 guesses with the bonds half made, and refined the lowest, which it also tried at 24 other places. Another learned potential climbed from 32 copies of the lowest tops. DFT tried 3 of the lowest paths, and a lower one may exist. Moves between sites and conformers are taken to be faster than the step. One calculator jumped between all these structures, which is the likely cause of any warning on its trajectory's energy.", "known_errors": ["Against 15 barriers of small molecules on Ru, Rh, Ir and NiAl, derived from measurements (three are those of functionals that match molecular beams, one of them RPBE), the mean absolute error was 0.41 eV (46% of the mean size) in rev-vdW-DF2, 0.50 (55%) in r²SCAN+rVV10, 0.35 (39%) in optB88-vdW and 0.16 (18%) in RPBE. On average rev-vdW-DF2 put the 7 from the gas 0.56 eV (77%) too low, the 5 splittings on the surface 0.29 eV (31%) too low and the 3 recombinations 0.28 eV (22%) too high. In rev-vdW-DF2, 29 differences between them of over 0.2 eV (0.87 on average) were 58% off, and 86% had the right sign. So rev-vdW-DF2 missed our pass mark (0.2 eV and 25%, with differences under 50% off and 85% right in sign). RPBE met it. Trends between faces are barely tested. No measured case had a halogen, a precursor or a large ligand, or was on Mo or a silicide.", "A random 162 steps were searched again on PET-MAD alone, about three times as hard and from another seed. In rev-vdW-DF2 its top was over 0.1 eV lower (about 14% of a typical barrier) in 24, and that much higher in 11. Only 10 of the lower ones were converged saddles that lead to the products, and those were at most 0.5 eV lower.", "As a test of the program alone, VASP made r²SCAN+rVV10 single points on the same structures for 1099 steps of smaller fragments without spin. Its barriers differed from our DFT code's by a mean 0.004 eV (0.6% of their mean size), and by at most 0.03."], "outcome": "The top is a saddle that was converged on DFT's forces, with a negative curvature along its mode. DFT relaxations from its two sides gave the structures before and after it. Those could stop at 0.05 eV/Å, so either may be a shelf and no true minimum.", "top_above_the_reactants_eV": {"rev-vdW-DF2": 0.9, "r²SCAN+rVV10": 0.95, "optB88-vdW": 0.97, "RPBE": 1.08, "range": "0.18 eV, 18% of their mean size (0.07 eV without RPBE)"}, "reaction_energy_eV": {"rev-vdW-DF2": 0.34, "r²SCAN+rVV10": 0.34, "optB88-vdW": 0.41, "RPBE": 0.57, "range": "0.23 eV, 55% of their mean size (0.07 eV without RPBE)", "signs": "agree"}, "rates": {"about": "By transition-state theory, at kT/h over the highest in free energy of the top and the two sides, with no tunnelling, diffusion or count of equivalent paths. Where two fragments meet, a constant is per site, and is to be multiplied by both coverages. The adsorbate's atoms vibrate harmonically on a rigid slab, with imaginary modes and those under 50 cm⁻¹ raised to that, which understates the entropy of what is loosely bound.", "°C": [200, 300, 400], "forward": {"rev-vdW-DF2_zero_point_change_to_the_top_eV": -0.19, "rev-vdW-DF2_prefactor_over_the_top_at_300_°C_per_s": "2.0e+12", "log10_rate_constant_per_s": {"rev-vdW-DF2": [4.7, 6.1, 7.0], "r²SCAN+rVV10": [4.2, 5.7, 6.7], "optB88-vdW": [4.0, 5.5, 6.5], "RPBE": [2.8, 4.5, 5.7], "range": [1.9, 1.6, 1.3], "range_without_RPBE": [0.7, 0.6, 0.5]}}, "backward": {"rev-vdW-DF2_zero_point_change_to_the_top_eV": -0.07, "rev-vdW-DF2_prefactor_over_the_top_at_300_°C_per_s": "1.2e+13", "log10_rate_constant_per_s": {"rev-vdW-DF2": [7.7, 8.7, 9.4], "r²SCAN+rVV10": [7.2, 8.3, 9.1], "optB88-vdW": [7.8, 8.8, 9.5], "RPBE": [8.2, 9.1, 9.8], "range": [1.0, 0.8, 0.7], "range_without_RPBE": [0.6, 0.5, 0.4]}}}, "in_rev-vdW-DF2": {"apart": {"CH3C(CH)CH2*": "C to 1 Al and 1 Rh (×2); C to 1 Al", "CH2C(CH)CH2*": "C to 1 Al and 1 Rh; C to 1 Rh (×3)", "H*": "H to 1 Al and 2 Rh"}, "along_the_path": {"before": {"eV_against_the_top_on_the_structures_mesh": -0.95, "parting_C7–H10_Å": 1.1, "bonded": "C to 1 Al and 1 Rh (×2); C to 1 Al"}, "top": {"eV_against_the_top_on_the_structures_mesh": 0.0, "parting_C7–H10_Å": 1.84, "bonded": "C to 1 Al and 1 Rh (×2); C to 1 Al; H to 1 Rh"}, "after": {"eV_against_the_top_on_the_structures_mesh": -0.12, "parting_C7–H10_Å": 2.84, "bonded": "C to 1 Al and 1 Rh (×2); C to 1 Al; H to 1 Rh"}}, "at_the_top": {"bonds_to_the_slab_Å": {"C1–Rh(s)": [2.09], "C1–Al(s)": [2.15], "C3–Al(s)": [2.35], "C4–Rh(s)": [2.3], "C4–Al(s)": [2.45], "H10–Rh(s)": [1.7]}, "own_bonds_Å": {"C1–C3": 1.46, "C3–C4": 1.49, "C3–C7": 1.4}, "bader_charge_e": -1.05, "bader_charges_e": {"C1": -0.59, "C3": -0.1, "C4": -0.32, "C7": -0.06}, "work_function_eV": {"clean": 5.05, "with_it": 4.51}, "d_band_centre_of_the_bonded_atoms_when_clean_eV": -1.61, "largest_move_of_a_slab_atom_Å": 0.19, "wavenumbers_cm-1": "349i 103 167 220 295 347 359 445 519 560 610 627 675 742 757 859 969 997 1063 1108 1192 1258 1356 1399 1470 2841 2906 3012 3038 3137", "structure_Å": "C1 0.00 0.00 1.46; H2 -0.94 -0.18 2.01; C3 1.13 -0.65 2.12; C4 2.51 -0.18 1.82; H5 3.27 -0.70 2.42; H6 2.59 0.90 2.09; C7 0.95 -1.84 2.81; H8 -0.06 -2.22 3.01; H9 1.77 -2.30 3.37; H10 1.12 -2.98 1.37; Al(s) 0.84 -1.12 -0.17; Rh(s) -0.13 1.39 -0.10; Al(s) 2.49 1.40 -0.04; Rh(s) 3.41 -0.99 -0.12; Rh(s) 1.66 -3.52 -0.15"}}, "run_times": ["a search for a fragment's poses with the learned potential PET-MAD (74 atoms): 381 s on 16 vCPUs (Intel Xeon).", "a search for a step's saddles with the learned potential PET-MAD (74 atoms): 361 s on 16 vCPUs (Intel Xeon).", "rev-vdW-DF2 search for a saddle and its ends in our DFT code, with the learned potential PET-MAD choosing the steps, 2 runs (74 atoms): 323 to 331 s each on 16 vCPUs (AMD EPYC).", "rev-vdW-DF2 relaxation of a slab in our DFT code (64 atoms): 21 s on 16 vCPUs (AMD EPYC).", "rev-vdW-DF2 single point on a slab in our DFT code, with a search for lower electronic states, 3 runs (64 to 74 atoms): 12 to 188 s each on 16 vCPUs (AMD EPYC).", "r²SCAN+rVV10 single point on a slab in our DFT code, with a search for lower electronic states, 2 runs (64 to 74 atoms): 72 to 100 s each on 16 vCPUs (AMD EPYC).", "optB88-vdW single point on a slab in our DFT code, with a search for lower electronic states, 2 runs (64 to 74 atoms): 21 to 33 s each on 16 vCPUs (AMD EPYC).", "RPBE single point on a slab in our DFT code, with a search for lower electronic states, 2 runs (64 to 74 atoms): 18 to 70 s each on 16 vCPUs (AMD EPYC, Intel Xeon).", "searches for saddles and their ends with a learned potential, and not DFT (74 atoms): 6 s on one shared H100.", "rev-vdW-DF2 force constants of an adsorbate by finite differences in our DFT code, 2 runs (74 atoms): 282 to 627 s each on 16 vCPUs (AMD EPYC, Intel Xeon)."]}